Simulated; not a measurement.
{"formula": "Ca11Mn2N10", "space_group": "Cm", "property": "band gap", "method": {"name": "HSE06, without phonons or spin–orbit coupling", "program": "dft", "known_error": "In our tests on 44 magnetic insulators of 3d metals, HSE06 missed the measured gap, mostly an edge of absorption, by 0.7 eV on average, and was usually too wide."}, "notes": ["HSE06 can hold up moments and open a false gap in a compound that is really a metal, as many with one d electron or a mixed valence are.", "Coordinates of k are in the reciprocal axes of the conventional cell.", "The remaining notes are on the crystal's structure and ground state.", "r²SCAN can choose the wrong magnetic order, or give one to a crystal that really has none."], "caution": "The crystal's structure or ground state is in some doubt; see the notes after the results.", "values": {"band_gap_eV": 1.54, "gap_type": "direct", "valence_top_at": "zone-boundary point k = (0, 1, 0)", "conduction_bottom_at": "zone-boundary point k = (0, 1, 0)", "least_direct_gap_eV": 1.54, "sizes_of_the_largest_moments_within_atomic_spheres_μB": {"Mn": 0.89, "N": 0.12}}, "structure": {"cell": {"a": 6.327, "b": 10.416, "c": 12.293, "beta": 93.53}, "sites": [["Ca", "2a", 0, 0, 0], ["Ca", "2a", 0.2025, 0, 0.3627], ["Ca", "2a", 0.4202, 0, 0.6184], ["Ca", "4b", 0.017, 0.1951, 0.6103], ["Ca", "4b", 0.1007, 0.3066, 0.3794], ["Ca", "4b", 0.4097, 0.2154, 0.8655], ["Ca", "4b", 0.4544, 0.1965, 0.1186], ["Mn", "2a", 0.7884, 0, 0.2407], ["Mn", "2a", 0.8301, 0, 0.7476], ["N", "2a", 0.0878, 0, 0.7282], ["N", "2a", 0.5148, 0, 0.2555], ["N", "4b", 0.1637, 0.1965, 0.9957], ["N", "4b", 0.1873, 0.3577, 0.7296], ["N", "4b", 0.3073, 0.166, 0.494], ["N", "4b", 0.4088, 0.3575, 0.2641]], "relaxed_in": "r²SCAN", "starting_structure": "a calculated one from the Alexandria database"}, "ground_state": {"method": "r²SCAN", "program": "dft", "energy_above_hull_meV_per_atom": 79, "band_gap_eV": 0.4, "magnetic_order": "ferromagnetic", "kind_of_order_is_decided_in_this_method": false}, "notes_on_the_results": {"notes": ["Both edges belong to the majority spin.", "The remaining notes are on the crystal's structure and ground state.", "The magnetic order is undecided, since the lowest states are too close to rank with confidence."]}, "run_times": {"this_property": ["HSE06 single point with band energies (23 atoms, 24 k-points, bands at 2 k-points, spin-polarised): 2.5 min on 16 vCPUs (AMD EPYC)."]}}